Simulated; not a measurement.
{"formula": "La3O2N", "space_group": "Fddd", "property": "electric field gradients and quadrupole couplings", "method": {"name": "r²SCAN", "program": "dft", "known_error": "In our tests on 74 crystals, 83 quadrupole couplings of various elements lay typically 10% from the measured ones, and within 25% four times in five, though small ones can be far off."}, "notes": ["The gradients are for atoms at rest. Vzz is the tensor's principal value of largest size. A coupling is the size of eQVzz/h, for the isotope's tabulated quadrupole moment Q (Stone, IAEA, INDC(NDS)-0833, 2021). A site's number counts its element's sites in the structure's order."], "caution": "Some of these results are doubtful; see the notes after them.", "values": {"sites": {"La1": {"Vzz_1e21_V_per_m2": 5.57, "asymmetry": 0.34, "isotope": "139La", "quadrupole_coupling_size_MHz": 27.8, "highest_NQR_line_MHz": 5.88}, "La2": {"Vzz_1e21_V_per_m2": 3.96, "asymmetry": 0.58, "isotope": "139La", "quadrupole_coupling_size_MHz": 19.7, "highest_NQR_line_MHz": 4.08}, "O1": {"Vzz_1e21_V_per_m2": 0.24, "asymmetry": 0.08, "isotope": "17O", "quadrupole_coupling_size_MHz": 0.152, "highest_NQR_line_MHz": 0.045}, "O2": {"Vzz_1e21_V_per_m2": -0.17, "asymmetry": 0.36, "isotope": "17O", "quadrupole_coupling_size_MHz": 0.103, "highest_NQR_line_MHz": 0.03}, "N": {"Vzz_1e21_V_per_m2": -0.09, "asymmetry": 0.78, "Vzz_axis": "at 27° to its shortest bond (to La)", "isotope": "14N", "quadrupole_coupling_size_MHz": 0.044, "highest_NQR_line_MHz": 0.042}}}, "structure": {"origin_choice": 2, "cell": {"a": 7.339, "b": 10.393, "c": 22.061}, "sites": [["La", "16e", 0.3713, 0.125, 0.125], ["La", "32h", 0.1232, 0.3728, 0.2091], ["O", "16g", 0.125, 0.125, 0.3735], ["O", "16g", 0.125, 0.125, 0.5401], ["N", "16g", 0.125, 0.125, 0.0419]], "relaxed_in": "r²SCAN", "starting_structure": "a guess, made by putting other elements into another crystal's structure, and relaxing or resizing it with learned potentials"}, "ground_state": {"method": "r²SCAN", "program": "dft", "energy_above_hull_meV_per_atom": 0, "magnetic_order": "none"}, "notes_on_the_results": {"notes": ["At N, a coarser mesh of k-points changes the gradient by 11%.", "By Löwdin's projections, N's p orbital along the axis of Vzz holds 1.37 electrons, and the two across it 1.37 each on average. These counts move charge from anions to cations, so they compare only between sites with like neighbours, and to about 0.03 electron. In our tests an imbalance of under 0.2 electron followed the gradient poorly.", "At La1, La2, O1 and O2, a coarser mesh of k-points may change the gradient by up to a quarter, or by 0.04 × 10²¹ V/m² where it is small.", "The remaining notes are on the crystal's structure and ground state.", "Learned potentials relaxed some other structures of this formula and put them higher, and DFT didn't calculate them, so one may still be lower."]}, "run_times": {"this_property": ["r²SCAN single point with electric field gradients, 2 runs (24 atoms): 21 s (240 k-points) and 37 s (432 k-points) on 16 vCPUs (AMD EPYC).", "r²SCAN single point (24 atoms, 240 k-points): 32 s on 16 vCPUs (AMD EPYC).", "Together these used 24 vCPU-minutes."]}}